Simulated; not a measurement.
{"title": "The residual resistivity of CoSi2 (fluorite) with Sb on sites of Si, 12.1 for each 100 of all its sites, which is 18% of its Si sites", "composition, at.%": {"Co": 33.3, "Si": 54.6, "Sb": 12.1}, "the perfect crystal": "CoSi2 (fluorite), Fm-3m (225)", "series": ["The residual resistivity of CoSi2 (fluorite) with Sb on sites of Si", "The residual resistivity of CoSi2 (fluorite) with defects, about 12 for each 100 of all the crystal's sites", "The residual resistivity of silicides with Sb on sites of Si, about 12 for each 100 of all the crystal's sites"], "method": "The Kubo–Greenwood formula, summed by our own script on the levels and velocities of plane-wave PAW DFT in VASP 6.6.1, in r²SCAN, PBEsol and LDA, all on structures that PBEsol relaxed at 400 eV on 2×2×2 k-points. Each method has one self-consistent run on each cell, on 8 other inequivalent k-points, at 400 eV, with a Gaussian smearing of 0.1 eV and the PBE PAW datasets Si, Co and Sb. These cells have no spin, since PBEsol, begun with parallel moments, had kept none over 0.15 μB by the end of its relaxation, though its iterations can lose weak ones. A periodic cell conducts perfectly by itself, so each one's conductivity, as a mean over directions, was summed with an added scattering rate η of 0.1 to 0.5 eV (a Lorentzian's half width), and fitted to 1/(ρ + aη) + cη. The result is the cells' mean ρ, and the extrapolation is our own. The atoms are at rest, so it leaves out phonons, as well as grain boundaries, surfaces, spin–orbit coupling and localisation beyond the cell.", "structures found by": "Three supercells of different shapes each had 69 Co and 138 Si sites. In each, 25 random Si atoms were replaced by Sb. Each cell was shaken and relaxed on the learned potential PET-MAD, and PBEsol then relaxed its atoms and its cell. The disorder is frozen in, and wasn't annealed. We didn't calculate whether the crystal would hold so much, or would hold it in this form, so a real film may instead have other defects, clusters or a second phase.", "our tests": "We compared about 680 of our results with about 3 defects for each 100 sites, in PBEsol, with the dilute limit by another method and program, which they needn't match exactly. In hosts with ample carriers, about 530 defects with no spin gave a median of 0.99 times that limit, with four fifths between 0.78 and 1.22 times, and all between 0.3 and 2.5. Another 70 weak scatterers, whose limit is under 5 µΩ·cm, gave 0.8 to 2.3 times, and 34 that were run with spin 0.2 to 1.9. In semimetals and other hosts with few carriers, 46 gave 0.1 to 3.3 times. That leaves out the cases that we call unresolved and ten whose guests lay in another place, and no larger amount was compared. The functionals share these errors, so their spread is no bound on them.", "lab check": "This method narrowly passed its lab check on crystals. r²SCAN (or PBEsol, for three with moments) was off by a factor of 1.32 on average, where our limit for passing is 1.35, against the measured residual resistivities of 21 crystals with 2 to 26% of vacancies or solutes. It gave 0.6 to 1.3 times the measured value, but 3.5 times for one nitride whose perfect crystal is unstable. It put in the right order all ten pairs that differ only in amount, and whose measured values differ by over 20%. None had interstitials or exchanged atoms, and none was of NiAl, TiN, Ru, Mo, Rh or Ir.", "doubts": ["Some of these results are doubtful; see the notes after them."], "results": {"r²SCAN": {"the residual resistivity, in µΩ·cm": 16.7, "the same from each cell alone, µΩ·cm": [12.2, 18.6, 19.4], "the same from η of 0.2 to 0.6 eV, µΩ·cm": 19.4, "the same for the perfect crystal, which should give zero, µΩ·cm": 0.3, "states at the Fermi level, per eV and atom": 0.27, "the perfect crystal's states there": 0.31}, "PBEsol": {"the residual resistivity, in µΩ·cm": 18.0, "the same from each cell alone, µΩ·cm": [14.4, 19.0, 20.6], "the same from η of 0.2 to 0.6 eV, µΩ·cm": 21.7, "the same for the perfect crystal, which should give zero, µΩ·cm": 0.4, "states at the Fermi level, per eV and atom": 0.29, "the perfect crystal's states there": 0.34}, "LDA": {"the residual resistivity, in µΩ·cm": 17.9, "the same from each cell alone, µΩ·cm": [14.3, 18.8, 20.8], "the same from η of 0.2 to 0.6 eV, µΩ·cm": 21.9, "the same for the perfect crystal, which should give zero, µΩ·cm": 0.4, "states at the Fermi level, per eV and atom": 0.29, "the perfect crystal's states there": 0.34}}, "the methods' range, as % of their mean": 7, "the resistivity over the number of defects for each 100 of all the sites, µΩ·cm": {"r²SCAN": 1.4, "PBEsol": 1.5, "LDA": 1.5}, "each element's rough share of the states at the Fermi level within the atoms' spheres, in r²SCAN, %": {"Co": 73, "Si": 20, "Sb": 7}, "the relaxed cells, in PBEsol": {"density, g/cm³": 5.99, "the perfect crystal's density, g/cm³": 5.09, "swelling over the perfect crystal with as many sites, % by volume (unsure by 0.5 points or more)": 10.1, "the largest principal strain of any cell against the perfect crystal, at equal volumes, % (unsure by up to 2 points)": 0.9, "rms move of the atoms from their sites, Å": 0.15, "shortest and typical distance from an atom of the first element to the nearest of the second, Å": {"Sb–Sb": [2.81, 2.95], "Sb–Co": [2.37, 2.42], "Sb–Si": [2.66, 2.76], "Co–Co": [3.49, 3.72], "Co–Si": [2.18, 2.27], "Si–Si": [2.51, 2.61]}}, "the first cell": {"vectors, Å": [[5.534, -8.278, 8.244], [-10.985, -8.21, -2.735], [8.238, -8.225, -10.897]], "atoms, Å": [["Si", 1.4, -15.05, -9.61], ["Si", 4.11, -12.28, -6.82], ["Si", 4.0, -12.44, -9.49], ["Si", 6.75, -9.62, -6.85], ["Si", 6.99, -9.49, -9.47], ["Si", -1.35, -15.03, -9.56], ["Si", 1.42, -17.83, -6.81], ["Si", 4.09, -14.98, -3.91], ["Si", 6.85, -12.46, -4.15], ["Si", 6.82, -12.37, -6.75], ["Si", -1.24, -17.8, -6.8], ["Si", 6.87, -15.18, -1.23], ["Si", 6.78, -15.14, -4.03], ["Si", 9.74, -12.51, -1.24], ["Si", 9.57, -12.31, -4.15], ["Si", 1.41, -17.86, -4.12], ["Si", 6.84, -17.86, -1.22], ["Si", 4.14, -6.88, -6.74], ["Si", 9.65, -15.09, -1.13], ["Si", 1.33, -20.75, -1.28], ["Si", 1.43, -20.62, -3.94], ["Si", 4.26, -17.76, -1.16], ["Si", 1.38, -9.55, -6.79], ["Si", -1.44, -15.02, -6.8], ["Si", 1.31, -12.2, -6.89], ["Si", 4.03, -9.54, -4.08], ["Si", 4.09, -9.58, -6.71], ["Si", -4.12, -14.96, -6.8], ["Si", -4.1, -15.07, -9.52], ["Si", -1.37, -12.3, -6.73], ["Si", 1.38, -15.15, -3.94], ["Si", 4.24, -12.33, -4.13], ["Si", 6.65, -9.44, -1.29], ["Si", -1.38, -14.97, -4.16], ["Si", 4.14, -15.12, 1.46], ["Si", 4.2, -15.17, -1.21], ["Si", 6.96, -12.56, 1.59], ["Si", -1.27, -18.05, -1.08], ["Si", 1.47, -15.01, -1.29], ["Si", 1.37, -6.89, -6.76], ["Si", -6.8, -12.39, -6.86], ["Si", 9.67, -12.49, 1.49], ["Si", -4.07, -9.55, -6.69], ["Si", -4.11, -12.31, -6.83], ["Si", -1.34, -9.51, -4.12], ["Si", -1.38, -9.53, -6.76], ["Si", 1.35, -6.86, -4.11], ["Si", -1.42, -12.27, -4.13], ["Si", 1.34, -9.53, -1.37], ["Si", 1.35, -9.46, -4.1], ["Si", 4.05, -6.91, -1.35], ["Si", 4.09, -6.86, -4.1], ["Si", -4.03, -12.26, -4.19], ["Si", 1.45, -12.42, 1.42], ["Si", 1.32, -12.35, -1.21], ["Si", 3.97, -9.63, 1.33], ["Si", 4.07, -9.49, -1.34], ["Si", -4.15, -14.99, -4.2], ["Si", -1.2, -12.12, -1.54], ["Si", 1.41, -15.15, 1.47], ["Si", 4.16, -12.49, 4.1], ["Si", 4.16, -12.42, 1.51], ["Si", 7.0, -9.71, 4.31], ["Si", -1.34, -15.22, 1.57], ["Si", 1.35, -4.19, -4.07], ["Si", -6.81, -9.49, -4.09], ["Si", -1.32, -17.9, 1.52], ["Si", -4.09, -6.85, -4.19], ["Si", -4.09, -9.54, -4.1], ["Si", -1.29, -6.88, -1.41], ["Si", -1.35, -6.87, -4.1], ["Si", 1.28, -4.25, -1.47], ["Si", -1.36, -9.55, 1.37], ["Si", -1.32, -9.52, -1.37], ["Si", 1.34, -6.97, 1.35], ["Si", 1.39, -6.92, -1.4], ["Si", -6.81, -12.3, -1.27], ["Si", -4.1, -9.54, -1.38], ["Si", 1.27, -9.69, 4.04], ["Si", 1.39, -9.65, 1.37], ["Si", 4.15, -6.82, 4.04], ["Si", 3.99, -6.91, 1.37], ["Si", -4.18, -12.29, 1.49], ["Si", -1.3, -15.12, 4.17], ["Si", -4.16, -4.05, -1.45], ["Si", 1.41, -12.42, 4.13], ["Si", 4.3, -9.83, 7.01], ["Si", -3.96, -15.13, 4.17], ["Si", -4.08, -15.22, 1.55], ["Si", -1.34, -12.4, 4.19], ["Si", -9.55, -9.62, -4.07], ["Si", -6.92, -6.81, -1.41], ["Si", -6.78, -9.52, -1.34], ["Si", 4.11, -15.11, -9.53], ["Si", -1.38, -4.19, -1.5], ["Si", -9.48, -9.45, -1.44], ["Si", -4.05, -9.61, 1.37], ["Si", 7.01, -15.13, -6.85], ["Si", -1.35, -6.96, 1.37], ["Si", 9.64, -12.45, -6.74], ["Si", 1.46, -17.79, -9.56], ["Si", -3.97, -12.39, 4.12], ["Si", 7.05, -17.91, -4.05], ["Si", -1.3, -9.68, 4.08], ["Si", 1.38, -6.9, 3.99], ["Si", -6.8, -12.34, 1.3], ["Si", 4.12, -17.95, -6.87], ["Si", 6.92, -20.61, -4.04], ["Si", 9.63, -17.97, -4.2], ["Si", 12.4, -15.15, -1.19], ["Si", 4.16, -20.69, -4.14], ["Si", -1.34, -15.05, -12.27], ["Si", 1.44, -12.31, -9.54], ["Co", 0.09, -16.36, -10.94], ["Co", 2.7, -13.65, -10.89], ["Co", 5.45, -10.98, -11.1], ["Co", 0.05, -19.2, -8.21], ["Co", 2.78, -16.53, -8.23], ["Co", 5.48, -13.74, -8.19], ["Co", 8.15, -10.97, -8.12], ["Co", 2.8, -19.21, -5.38], ["Co", 5.75, -16.56, -5.45], ["Co", 8.19, -13.7, -5.52], ["Co", 5.68, -19.22, -2.65], ["Co", 8.11, -16.49, -2.59], ["Co", 11.02, -13.81, -2.52], ["Co", -2.77, -13.75, -10.96], ["Co", -2.72, -16.31, -8.15], ["Co", -0.01, -13.66, -8.18], ["Co", 2.72, -10.98, -8.11], ["Co", 5.53, -8.19, -8.1], ["Co", 0.02, -16.46, -5.38], ["Co", 2.86, -13.69, -5.36], ["Co", 5.44, -10.99, -5.47], ["Co", 0.03, -19.36, -2.6], ["Co", 2.8, -16.37, -2.64], ["Co", 5.53, -13.79, -2.7], ["Co", 8.36, -11.1, -2.79], ["Co", 5.54, -16.46, 0.15], ["Co", 8.32, -13.82, 0.2], ["Co", -5.47, -13.74, -8.15], ["Co", -2.71, -10.93, -8.03], ["Co", -2.74, -13.66, -5.45], ["Co", -0.04, -10.86, -5.5], ["Co", 2.74, -8.21, -5.45], ["Co", -2.84, -16.38, -2.83], ["Co", 0.01, -13.68, -2.7], ["Co", 2.73, -10.79, -2.7], ["Co", 5.41, -8.14, -2.71], ["Co", 0.02, -16.53, 0.21], ["Co", 2.72, -13.81, 0.14], ["Co", 5.39, -10.94, 0.06], ["Co", 5.52, -13.79, 2.8], ["Co", 8.34, -11.15, 2.93], ["Co", -5.42, -10.91, -5.48], ["Co", -2.72, -8.19, -5.43], ["Co", -5.57, -13.71, -2.77], ["Co", -2.65, -10.84, -2.8], ["Co", 0.0, -8.2, -2.75], ["Co", 2.69, -5.57, -2.78], ["Co", -2.82, -13.83, 0.23], ["Co", 0.05, -10.89, -0.04], ["Co", 2.71, -8.23, 0.02], ["Co", -2.7, -16.53, 2.84], ["Co", 0.07, -13.8, 2.83], ["Co", 2.69, -11.09, 2.71], ["Co", 5.44, -8.29, 2.88], ["Co", 5.61, -11.1, 5.57], ["Co", -8.14, -10.8, -2.68], ["Co", -5.49, -8.22, -2.78], ["Co", -2.7, -5.45, -2.82], ["Co", -5.48, -10.89, 0.05], ["Co", -2.68, -8.27, 0.03], ["Co", 0.02, -5.61, -0.08], ["Co", -5.37, -13.76, 2.71], ["Co", -2.74, -10.95, 2.78], ["Co", 0.03, -8.28, 2.7], ["Co", 2.81, -5.54, 2.78], ["Co", -2.69, -13.75, 5.49], ["Co", 0.02, -11.07, 5.43], ["Co", 2.6, -8.28, 5.39], ["Co", -10.89, -8.28, -2.68], ["Sb", 4.26, -15.17, -6.72], ["Sb", -1.36, -17.79, -9.56], ["Sb", 1.35, -15.04, -6.79], ["Sb", 4.24, -17.82, -4.02], ["Sb", -1.4, -12.28, -9.57], ["Sb", 1.39, -12.26, -4.09], ["Sb", 4.01, -12.36, -1.35], ["Sb", 6.88, -9.59, -4.06], ["Sb", 1.46, -17.87, -1.27], ["Sb", 6.98, -12.36, -1.25], ["Sb", -1.38, -17.89, -3.99], ["Sb", -1.31, -15.13, -1.28], ["Sb", -4.27, -15.1, -1.31], ["Sb", 6.91, -9.77, 1.51], ["Sb", -4.01, -12.26, -1.36], ["Sb", -6.91, -12.29, -4.14], ["Sb", -1.31, -12.37, 1.39], ["Sb", 4.1, -9.74, 4.2], ["Sb", -4.09, -6.81, -1.38], ["Sb", -1.47, -4.13, 1.28], ["Sb", 1.45, -4.11, 1.34], ["Sb", 9.5, -15.1, -4.01], ["Sb", 1.4, -20.58, -6.76], ["Sb", 4.14, -9.6, -9.56], ["Sb", 12.46, -15.3, -4.06]]}, "notes_on_the_results": {"doubts": ["In PBEsol and LDA a higher range of η moves the value by over 20%."]}, "run_times": ["relaxations with the learned potential PET-MAD, and not DFT, 4 runs (207 atoms): 48 to 55 s each on 4 vCPUs (AMD EPYC).", "PBEsol test for moments, in VASP, 4 runs (207 atoms): 1,114 to 2,143 s each on 32 vCPUs (AMD EPYC, Intel Xeon).", "PBEsol relaxation, in VASP, 4 runs (207 atoms): 724 to 5,531 s each on 32 vCPUs (AMD EPYC).", "r²SCAN single point with optical matrix elements, in VASP, 6 runs (207 atoms): 1,661 to 3,705 s each on 32 vCPUs (AMD EPYC, Intel Xeon).", "PBEsol single point with optical matrix elements, in VASP, 6 runs (207 atoms): 1,045 to 5,498 s each on 32 vCPUs (AMD EPYC, Intel Xeon).", "LDA single point with optical matrix elements, in VASP, 6 runs (207 atoms): 1,240 to 2,145 s each on 32 vCPUs (AMD EPYC, Intel Xeon)."]}